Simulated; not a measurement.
{"layers_of": "Me-amd", "formula": "C4H9N2", "series": "Only the coverage changes.", "abbreviations": {"Me-amd": "N,N'-dimethylacetamidinate, C4H9N2"}, "face": "RuAl(110)", "about": "Part of a network of reactions for the thermal atomic layer deposition of RuAl on itself. The slab was cut from the crystal at rev-vdW-DF2's lattice (a = 2.993 Å), and is 6.3 Å thick, with its lowest 50% of atoms held and Al and Ru outermost. In rev-vdW-DF2 its surface energy is 42% above that of the lowest face that was tried, (100), at chemical potentials midway between those of the film's equilibria with its two neighbouring solids. In rev-vdW-DF2's tests of this slab with Cl, CO and an adatom, a finer k-mesh than the energies' moved an energy of adsorption by up to 0.007 eV (0.4%), a wider cell (where the site was the same) by 0.01 eV (0.6%), and more held layers by 0.05 eV (2.7%), where the percentages are of those energies' mean size. The clean slab has no moment in rev-vdW-DF2, but r²SCAN+rVV10 has a magnetic state that is 1 meV an atom lower, which isn't used.", "method": "Plane-wave PAW DFT in our DFT code. rev-vdW-DF2 made the structures and vibrations, from starts that learned potentials proposed, and r²SCAN+rVV10, optB88-vdW and RPBE are single points on those structures. optB88-vdW is close kin to rev-vdW-DF2, so their agreement shows little. RPBE has no dispersion, so it binds large fragments too weakly, to the slab and to each other. A star marks what is adsorbed. Energies are electronic, with no zero-point energy unless they say so. PET-MAD ran with D3 dispersion. The slab is Al32Ru32, with its lowest 32 atoms held, in a cell of 1.01 nm² by 27.5 Å, with a dipole correction. Its k-mesh is 2×2 shifted for structures and 3×3 for energies, which are extrapolated from a Gaussian smearing of 0.2 eV. Each energy had a search for lower electronic states. rev-vdW-DF2's also tested for a magnet, and the other methods have spin only where it found one. Each layer is the lowest that was found with every copy whole and touching the slab, and with no atom of the slab over about 1.8 Å from its site. It has to repeat with the cell, so an order that doesn't fit is missed. Copies may not come within bonding distance, of about 1.25 single bonds, except by metal, Si or B atoms, or as bare P. Nothing here tests a layer against breaking up, or against a compound of the film. The cell holds only a few copies, and some counts can't pack evenly in it. So where the binding jumps, and by how much, depends on the cell as well as on the ligand. ", "known_errors": ["Against 9 binding energies of H, O and small molecules on Ru, Rh and Ir, derived from measurements, the mean absolute error was 0.33 eV (29% of the mean size) in rev-vdW-DF2, 0.49 (43%) in r²SCAN+rVV10, 0.33 (29%) in optB88-vdW and 0.29 (25%) in RPBE. In rev-vdW-DF2, all of them were too strong. RPBE's error is mostly that of NH₃ and two alkanes, which it binds too weakly or not at all. In rev-vdW-DF2, 7 differences between them of over 0.2 eV (0.61 on average) were 25% off, and 100% had the right sign. So rev-vdW-DF2 missed our pass mark (0.2 eV and 25%, with differences under 50% off and 85% right in sign). Trends between faces are barely tested. No measured case had a halogen, a precursor or a large ligand, or was on Mo or a compound.", "Against the 7 densest layers seen in vacuum on Ru and Rh, the mean absolute error was 0.10 of a layer (17% of the mean size) in rev-vdW-DF2, 0.14 (23%) in r²SCAN+rVV10, 0.10 (17%) in optB88-vdW and 0.08 (14%) in RPBE. Ours end where one more molecule binds by under 30 kT, partly at assumed temperatures, and Cl's and Br's were 56% and 31% too dense in rev-vdW-DF2, though slow sticking may limit the measured ones. Against 2 measured falls of binding with coverage on Ru, the mean absolute error was 0.18 eV (41% of the mean size) in rev-vdW-DF2, 0.15 (34%) in r²SCAN+rVV10, 0.18 (40%) in optB88-vdW and 0.07 (16%) in RPBE. So rev-vdW-DF2 met our pass mark (20% in the layers, and 0.2 eV and 50% in the falls). No measured case was of a large ligand, or on Mo or a compound.", "For 42 random fragments and faces, a search twice as long from another seed differed by 0.010 eV a copy on average over 216 counts (4% of their mean change with coverage), and 0.24 at worst, where no atom of the slab had moved by over 0.8 Å. Where one had, it was 0.037 eV a copy on average over 69 counts (11% of their mean change with coverage), and 0.23 at worst.", "In 54 random cases with no spin in the narrower cells, VASP's r²SCAN+rVV10 gave the changes in a copy's mean energy with coverage within 0.011 eV of this program's on average (2.4% of their mean size), and 0.05 eV at worst."], "search": "At each count the learned potential PET-MAD began 48 to 96 relaxations, of ordered and random arrangements and of changes to the lowest. Another learned potential also ranked the lowest, with short anneals. DFT relaxed up to 5 of each count, and a lower one may exist.", "reaction": "4 CH4(g) + 2 NH3(g) → Me-amd* + 6.5 H2(g)", "how_to_read": "A further copy's energy is the mean for those added since the row before. Structures have z from the clean slab's highest atom, and leave out H. Distances between copies leave out H.", "clean_face_in_rev-vdW-DF2": {"sides_Å": [[10.37, 0.0], [-3.46, 9.77]], "repeats_of_its_smallest_cell": 8, "work_function_eV": 4.91, "highest_atoms_Å": "Al 6.91 6.11 -2.12; Al 1.73 6.11 -2.12; Al 5.18 3.67 -2.12; Al 8.64 1.22 -2.12; Al 0.00 3.67 -2.12; Al 3.46 1.22 -2.12; Al 3.46 8.55 -2.12; Al -1.73 8.55 -2.12; Ru 4.32 6.11 -2.13; Ru -0.86 6.11 -2.13; Ru 2.59 3.67 -2.13; Ru 6.05 1.22 -2.13; Ru 7.78 3.67 -2.13; Ru 0.86 1.22 -2.13; Ru 0.86 8.55 -2.13; Ru 6.05 8.55 -2.13; Al 5.18 7.33 0.00; Al 0.00 7.33 0.00; Al 3.46 4.89 0.00; Al 6.91 2.44 0.00; Al -1.72 4.88 0.00; Al 1.73 2.44 0.00; Al 5.18 0.00 0.00; Al 0.00 0.00 0.00; Ru 6.05 4.89 -0.03; Ru 0.87 4.89 -0.03; Ru 4.32 2.44 -0.03; Ru 7.78 0.00 -0.03; Ru -0.86 2.44 -0.03; Ru 2.59 0.00 -0.03; Ru 2.59 7.33 -0.03; Ru -2.59 7.33 -0.03"}, "layers": [{"copies": 1, "per_nm²": 1.0, "each_further_copy_eV": {"rev-vdW-DF2": 2.8, "r²SCAN+rVV10": 3.3, "optB88-vdW": 2.71, "RPBE": 4.84, "range": "2.13 eV, 62% of their mean size (0.59 eV without RPBE)", "signs": "agree"}, "in_rev-vdW-DF2": {"copies_by_their_bonds": {"N to 1 Ru (×2)": 1}, "bonds_to_the_slab_Å": {"N–Ru": "2.08"}, "mean_bader_charge_e": -0.4, "work_function_eV": 3.8, "largest_move_of_a_slab_atom_Å": 0.14, "structure_Å": "C 4.87 10.48 2.98; N 4.17 9.48 2.16; C 3.57 8.48 2.81; C 3.74 8.36 4.31; N 2.83 7.57 2.16; C 2.14 6.56 2.98"}}, {"copies": 2, "per_nm²": 2.0, "each_further_copy_eV": {"rev-vdW-DF2": 2.7, "r²SCAN+rVV10": 3.2, "optB88-vdW": 2.54, "RPBE": 4.94, "range": "2.40 eV, 72% of their mean size (0.66 eV without RPBE)", "signs": "agree"}, "mean_of_all_copies_eV": {"rev-vdW-DF2": 2.75, "r²SCAN+rVV10": 3.25, "optB88-vdW": 2.63, "RPBE": 4.89}, "in_rev-vdW-DF2": {"copies_by_their_bonds": {"N to 1 Ru (×2)": 2}, "bonds_to_the_slab_Å": {"N–Ru": "2.09"}, "to_the_nearest_other_copy_Å": "4.05", "mean_bader_charge_e": -0.46, "work_function_eV": 3.22, "largest_move_of_a_slab_atom_Å": 0.13, "structure_Å": "C 6.40 5.74 2.97; N 5.77 4.69 2.15; C 5.07 3.75 2.81; C 4.88 3.87 4.31; N 4.52 2.71 2.16; C 3.86 1.69 2.99; C 4.66 10.63 2.97; N 4.04 9.58 2.15; C 3.34 8.64 2.81; C 3.13 8.77 4.30; N 2.80 7.59 2.16; C 2.15 6.56 2.99"}}, {"copies": 3, "per_nm²": 3.0, "each_further_copy_eV": {"rev-vdW-DF2": 3.3, "r²SCAN+rVV10": 3.7, "optB88-vdW": 3.11, "RPBE": 6.16, "range": "3.05 eV, 75% of their mean size (0.59 eV without RPBE)", "signs": "agree"}, "mean_of_all_copies_eV": {"rev-vdW-DF2": 2.93, "r²SCAN+rVV10": 3.4, "optB88-vdW": 2.79, "RPBE": 5.31}, "in_rev-vdW-DF2": {"copies_by_their_bonds": {"N to 1 Ru (×2)": 2, "N to 1 Al and 1 Ru; N to 1 Ru": 1}, "bonds_to_the_slab_Å": {"N–Al": "2.01", "N–Ru": "2.08 to 2.44"}, "to_the_nearest_other_copy_Å": "3.17 to 3.35", "mean_bader_charge_e": -0.58, "work_function_eV": 2.77, "largest_move_of_a_slab_atom_Å": 0.21, "structure_Å": "C 6.61 6.74 2.57; N 5.37 6.49 1.81; C 4.25 6.30 2.57; C 4.38 5.88 4.02; N 3.06 6.51 2.05; C 1.91 6.34 2.96; C 5.31 2.85 2.93; N 4.35 2.06 2.16; C 3.60 1.17 2.82; C 3.81 0.96 4.32; N 2.68 0.42 2.19; C 1.75 -0.33 3.03; C 10.31 3.19 2.90; N 9.50 2.24 2.14; C 8.81 1.33 2.83; C 8.96 1.25 4.34; N 7.98 0.47 2.21; C 7.14 -0.34 3.09"}}, {"copies": 4, "per_nm²": 3.9, "each_further_copy_eV": {"rev-vdW-DF2": 3.95, "r²SCAN+rVV10": 4.44, "optB88-vdW": 3.8, "RPBE": 7.51, "range": "3.71 eV, 75% of their mean size (0.64 eV without RPBE)", "signs": "agree"}, "mean_of_all_copies_eV": {"rev-vdW-DF2": 3.19, "r²SCAN+rVV10": 3.66, "optB88-vdW": 3.04, "RPBE": 5.86}, "in_rev-vdW-DF2": {"copies_by_their_bonds": {"N to 1 Ru (×2)": 4}, "bonds_to_the_slab_Å": {"N–Ru": "2.10 to 2.12"}, "to_the_nearest_other_copy_Å": "3.02 to 3.03", "mean_bader_charge_e": -0.52, "work_function_eV": 2.8, "largest_move_of_a_slab_atom_Å": 0.17, "structure_Å": "C 3.65 10.94 2.85; N 3.81 9.67 2.15; C 3.54 8.54 2.82; C 3.63 8.50 4.34; N 3.20 7.42 2.16; C 3.21 6.19 2.95; C 0.19 6.05 2.85; N 0.36 4.78 2.15; C 0.09 3.65 2.82; C 0.18 3.61 4.34; N -0.26 2.53 2.16; C -0.24 1.30 2.95; C -3.82 7.50 2.96; N -2.66 7.90 2.17; C -1.72 8.60 2.82; C -1.77 8.67 4.34; N -0.75 9.23 2.14; C 0.51 9.49 2.83; C 7.42 4.60 2.82; N 6.16 4.34 2.14; C 5.19 3.71 2.82; C 5.14 3.79 4.34; N 4.25 3.02 2.17; C 3.09 2.61 2.96"}}, {"copies": 5, "per_nm²": 4.9, "mean_of_all_copies_eV": {"rev-vdW-DF2": 4.65, "r²SCAN+rVV10": 5.14, "optB88-vdW": 4.48, "RPBE": 7.45}, "in_rev-vdW-DF2": {"copies_by_their_bonds": {"N to 1 Al and 1 Ru; N to 1 Ru": 1, "N to 1 Al": 1, "N to 1 Ru": 1, "N to 1 Ru (×2)": 1, "N to 1 Al; N to 1 Ru": 1}, "bonds_to_the_slab_Å": {"N–Al": "2.02 to 2.08", "N–Ru": "2.06 to 2.19"}, "to_the_nearest_other_copy_Å": "2.60 to 2.76", "mean_bader_charge_e": -0.63, "work_function_eV": 3.02, "largest_move_of_a_slab_atom_Å": 0.87, "structure_Å": "C 0.63 3.82 3.05; N 1.29 4.64 2.06; C 2.16 5.48 2.57; C 2.03 5.82 4.04; N 3.11 6.01 1.74; C 4.22 6.67 2.38; C 5.03 1.22 5.60; N 5.49 1.46 4.26; C 6.65 2.05 4.08; C 7.48 2.51 5.28; N 7.14 2.25 2.83; C 8.50 2.66 2.76; C -2.47 10.36 4.71; N -2.23 9.64 3.47; C -2.21 8.34 3.53; C -2.46 7.65 4.87; N -2.00 7.55 2.41; C -1.15 6.42 2.72; C 6.50 5.21 3.09; N 5.69 4.45 2.15; C 4.72 3.71 2.73; C 4.42 3.93 4.19; N 4.06 2.82 1.99; C 3.08 1.94 2.58; C 5.47 9.56 2.77; N 4.22 9.61 2.04; C 3.15 9.23 2.72; C 3.28 8.89 4.19; N 2.00 9.02 2.01; C 0.82 8.76 2.82"}}], "denser_layers": "The search stopped once further copies bound over 3.5 eV more weakly than a lone one on PET-MAD. Beyond 4 in the cell further copies bind over 3.5 eV more weakly than a lone one in rev-vdW-DF2, so those rows are forced packings. A real layer may saturate well before that, or take up more by rebuilding the face further.", "lower_structures": ["In rev-vdW-DF2, with 5 in the cell, a start in which a copy rose out of contact with the slab ended 2.77 eV a cell lower, so that layer is at best metastable."], "whether_the_methods_agree_on_further_copies": {"margin_eV": 0.05, "on_each_member's_sign": {"agree": 4, "disagree": 0}, "on_each_pair's_order": {"agree": 5, "disagree": 1}}, "doubts": ["Some of these results are doubtful; see the notes after them."], "notes_on_the_results": {"doubts": ["With 5 in the cell, atoms of the slab move by up to 0.9 Å, which the listed structures don't show. So those energies include a lifting of atoms or a rebuilding of the face, which wasn't searched for itself. They can lie several eV a cell above the lowest, so no further copy's energy is listed between such a row and the next."]}, "run_times": ["a search for a fragment's layers with the learned potential PET-MAD (154 atoms): 3,982 s on 16 vCPUs (Intel Xeon).", "anneals by molecular dynamics, and relaxations with a learned potential, and not DFT, 5 runs (79 to 139 atoms): 126 to 157 s each on one shared H100.", "relaxations with a learned potential, and not DFT, 5 runs (79 to 139 atoms): 1 to 8 s each on one shared H100.", "rev-vdW-DF2 relaxation of a slab in our DFT code, 21 runs (64 to 139 atoms): 22 to 701 s each on 16 vCPUs (AMD EPYC, Intel Xeon).", "rev-vdW-DF2 single point on a slab in our DFT code, with a search for lower electronic states, 7 runs (64 to 139 atoms): 58 to 1,064 s each on 16 vCPUs (AMD EPYC, Intel Xeon).", "r²SCAN+rVV10 single point on a slab in our DFT code, with a search for lower electronic states, 6 runs (64 to 139 atoms): 100 to 277 s each on 16 vCPUs (AMD EPYC, Intel Xeon).", "optB88-vdW single point on a slab in our DFT code, with a search for lower electronic states, 6 runs (64 to 139 atoms): 45 to 156 s each on 16 vCPUs (AMD EPYC, Intel Xeon).", "RPBE single point on a slab in our DFT code, with a search for lower electronic states, 6 runs (64 to 139 atoms): 26 to 57 s each on 16 vCPUs (AMD EPYC, Intel Xeon)."]}